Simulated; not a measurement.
{"formula": "Tl2Np3TeO12", "space_group": "P-1", "property": "orbital make-up of the electronic states", "method": {"name": "r²SCAN+U (U = 1 eV on Np), with Löwdin's projections of the states", "program": "dft", "known_error": "We haven't tested it with a U on an f shell, and without a U another choice of orbitals often changes a share by 10 to 60% of itself, and typically moves a centre by 0.1 eV, or by 0.3 for an early metal's d and 0.7 for a metal's p."}, "notes": ["The DFT code projects the states on free atoms' orbitals, made orthogonal by Löwdin's method, and our own script averages over energy, so counts and shares are approximate.", "A shell's centre is the mean energy of the middle 80% of its filled states, over all its element's atoms, and its marks are the means around their 10% and 90% points. Its count includes its share of the bonds, so a formally empty shell has one too.", "What a shell has below the lowest energy that is counted, as in the 2s bands of N, O and F, is left out, so its count can be short.", "Energies are from the valence-band top, and states are counted down to −12 eV, or −17 for Tl 6s and Te 5s. A shell may have gaps between its marks, so its centre is a mean and needn't be a level. Weight in a distant band can pull a mark far out, and the centre too.", "The U lowers the filled states of the shell that it acts on and raises the empty ones, so these figures depend on its size.", "In reality the 5f states of Np are much changed by spin–orbit coupling and by correlation, which are left out, so their figures are only a rough guide.", "The shares of the highest filled and the lowest empty state are means over any states that are degenerate with them. Those within 0.3 eV can differ, since a flatter band nearby can outweigh that state.", "The rest of the states lies in shells that aren't named, such as most elements' outer s, or in no orbital, as between the atoms. Most metals' empty p shells aren't projected on, so their neighbours' counts and shares take in part of that weight.", "The d shell of Np is wide enough to take in part of the neighbours' states, so its weight in the filled states can be too high.", "These states are calculated without spin–orbit coupling, which would split Te 5p and Tl 6p.", "The remaining notes are on the crystal's structure and ground state.", "The ground state's moments on neptunium are the spins alone, without the orbital moments that spin–orbit coupling brings. The real moments on neptunium, and their order, may be quite different, or they may vanish.", "With spin–orbit coupling a gap in r²SCAN+U is usually too narrow, so it needn't be nearer the real one than the gap without.", "r²SCAN+U can choose the wrong magnetic order, or give one to a crystal that really has none.", "With a U, an order of the f orbitals can distort a crystal far more than it really does."], "caution": "The crystal's structure or ground state is in some doubt; see the notes after the results.", "structure": {"cell": {"a": 7.725, "b": 7.733, "c": 7.855, "alpha": 61.58, "beta": 60.83, "gamma": 61.85}, "sites": [["Tl", "2i", 0.1889, 0.7201, 0.4553], ["Np", "1a", 0, 0, 0], ["Np", "1e", 0.5, 0.5, 0], ["Np", "1f", 0.5, 0, 0.5], ["Te", "1d", 0.5, 0, 0], ["O", "2i", 0.1685, 0.7078, 0.0685], ["O", "2i", 0.2062, 0.0567, 0.6562], ["O", "2i", 0.2089, 0.0523, 0.0727], ["O", "2i", 0.4381, 0.3466, 0.2829], ["O", "2i", 0.4495, 0.9346, 0.2852], ["O", "2i", 0.4531, 0.2909, 0.9409]], "relaxed_in": "r²SCAN+U (U = 1 eV on Np)", "starting_structure": "a calculated one from the Alexandria database"}, "values": {"filled_shells": {"Tl 6s": {"electrons_per_atom": 1.9, "centre_eV": -3.74, "lower_mark_eV": -5.5, "upper_mark_eV": -1.7}, "Tl 6p": {"electrons_per_atom": 0.4, "centre_eV": -2.95, "lower_mark_eV": -4.9, "upper_mark_eV": -1.4}, "Np 6d": {"electrons_per_atom": 1.6, "centre_eV": -4.1, "lower_mark_eV": -5.7, "upper_mark_eV": -2.4}, "Np 5f": {"electrons_per_atom": 3.6, "centre_eV": -1.82, "lower_mark_eV": -3.8, "upper_mark_eV": -0.3}, "Te 5s": {"electrons_per_atom": 0.7, "centre_eV": -9.68, "lower_mark_eV": -10.9, "upper_mark_eV": -8.3}, "Te 5p": {"electrons_per_atom": 1.2, "centre_eV": -5.88, "lower_mark_eV": -6.5, "upper_mark_eV": -4.3}, "O 2p": {"electrons_per_atom": 4.6, "centre_eV": -3.04, "lower_mark_eV": -5.3, "upper_mark_eV": -1.4}}, "shares_within_0.3_eV_of_the_valence_band_top_percent": {"Np 5f": 82, "O 2p": 14, "Np 6d": 1, "the rest": 2}, "shares_within_0.3_eV_of_the_conduction_band_bottom_percent": {"Np 5f": 87, "O 2p": 9, "Np 6d": 1, "Te 5s": 1, "the rest": 2}, "shares_of_the_highest_filled_state_percent": {"Np 5f": 78, "O 2p": 20, "the rest": 2}, "shares_of_the_lowest_empty_state_percent": {"Np 5f": 87, "O 2p": 7, "Te 5p": 1, "the rest": 4}, "other_spins_edge_below_the_valence_band_top_eV": 0.89, "other_spins_edge_above_the_conduction_band_bottom_eV": 0.14, "top_and_bottom_have_opposite_spins": true}, "ground_state": {"method": "r²SCAN+U", "program": "dft", "energy_above_hull_meV_per_atom": 48, "magnetic_order": "ferrimagnetic"}, "notes_on_the_results": {"notes": ["The remaining notes are on the crystal's structure and ground state.", "The crystal's relaxation moved far from the starting structure.", "The crystal's relaxation began in space group R-3m with 18 atoms in the primitive cell, and didn't keep that symmetry.", "In rougher runs, whose k-points may differ, another magnetic order lies only 1.2 meV per Np below the one that is given, and has a gap in r²SCAN+U that is about 0.3 eV wider.", "The electrons with a U may settle in several states, and this is the lowest that a search found in this cell."]}, "run_times": {"this_property": ["r²SCAN+U single point with density of states (18 atoms, 4×4×4 k-mesh, 9×9×9 k-mesh for the density of states, spin-polarised): 3.2 min on 16 vCPUs (Intel Xeon)."]}}